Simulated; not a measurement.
{"material": "amorphous As₃₇Ge₃₂Te₃₁", "family": "selector and phase-change alloys", "design": {"base": "Ge", "second": "As", "second_percent": 37, "third": "Te", "third_percent": 31, "fourth": null, "fourth_percent": 0}, "nominal_atomic_percent": {"As": 37.0, "Ge": 32.0, "Te": 31.0}, "method": "A learned potential (a NEP) cooled 6 melts of about 100 atoms (starting temperature 1200 K) at 0.7 K/ps, under 0.3 GPa, and another, PET-MAD, annealed them. r²SCAN+rVV10 then relaxed each glass's atoms and volume at 0 K. The melts were cooled under a load, which was chosen to bring six trial glasses near their measured densities. So fast a quench leaves more disorder than a real glass has, and the composition may really crystallise or unmix. The cells were relaxed in r²SCAN+rVV10 at one k-point, without spin, first by VASP and then more tightly by our DFT code, which moved a cell's atoms by up to 0.10 Å. The density, the neighbours, the spectrum and HSE06's levels are our DFT code's, of the cells as it left them. The moduli, the formation energy and any dielectric constant are VASP's, of the cells as VASP had left them. A cell counts as relaxed if no force is over 0.15 eV/Å. A learned potential proposes how the ions follow a strain or a field, and directions in which it slides are pinned. That can leave one cell's modulus a fifth too high. The moduli are Voigt's averages, an upper bound. Neighbours are counted within 0.4 Å of the sum of their covalent radii but not across four-membered rings, and their means are over the atoms. The mean bond length averages each kind of bond's median. The formation energy is from the elements' crystals and molecules, whose runs had their own cutoff and k-meshes, with no correction. The electrons' responses are plain r²SCAN's. The spectrum is our DFT code's, of independent electrons on a 2×2×2 mesh, with the empty bands raised by HSE06's shift. Tauc's line is fitted where α is 100,000 to 400,000 per cm. The index is at 1550 nm, from that spectrum alone. The index leaves out the defects' absorption, below the Tauc gap or under 0.25 eV in r²SCAN. A nearly gapless cell's index can be a fifth from the others'. The gap between a cell's HSE06 levels is left out where its gap at Γ in r²SCAN+rVV10 is under 0.25 eV, as such a cell may have a lower state with spin. In plain r²SCAN the mean gap of the cells whose HSE06 gaps are given is 0.44 eV at Γ, but 0.30 eV on the spectrum's mesh, so a gap at Γ can overstate a cell's band gap.", "check_against_measurements": {"summary": "Against measurements on chalcogenide films and glasses, this method's mean error, and its root-mean-square error in a change, were: density 3% low and 4% (32 cases, and 1 with no value); Young's modulus 14% low and 20% (32 cases); index 7% high and 11% (18 cases); dielectric constant κ 4% high and 24% (8 cases, and 2 with no value); Tauc gap 22% low and 29% (27 cases). Over amorphous materials of all sorts, they were 1% high and 2% for 50 bond lengths, and 1% high and 13% for 53 coordination numbers. Between like materials the Tauc gap did no better than predicting no change. There were too few cases to judge dielectric constant κ. No formation energy or thermal conductivity was compared. The check didn't have our DFT code's relaxation, spectra and levels, so the errors with those are untested.", "properties": {"density": {"bar": "met", "least_change_taken_as_resolved": "10%"}, "Young's modulus": {"bar": "missed, with an error in a change of 20%, against a bar of 13% and 44% for predicting no change", "least_change_taken_as_resolved": "22%"}, "refractive index": {"bar": "missed, with an error in a change of 11%, against a bar of 3.5% and 22% for predicting no change", "least_change_taken_as_resolved": "13%"}, "mean bond length": {"bar": "missed, with an error in a change of 2.7% among films, against a bar of 2% and 22% for predicting no change", "least_change_taken_as_resolved": "4%"}, "mean coordination number": {"bar": "missed, with an error in a change of 13% (15% among films), against a bar of 10% and 69% for predicting no change", "least_change_taken_as_resolved": "17%"}}, "failed": {"Tauc gap, between like materials": "an error in a change of 29%, against a bar of 9% and 24% for predicting no change"}}, "density_g_per_cm3": {"mean": 5.193, "standard_error": 0.038, "cells": 6}, "youngs_modulus_gpa": null, "refractive_index": null, "static_dielectric_constant": {"mean": 20.626, "standard_error": 0.514, "cells": 2}, "tauc_gap_ev": {"mean": 0.555, "standard_error": 0.013, "cells": 6}, "mean_coordination": {"mean": 3.027, "standard_error": 0.01, "cells": 6}, "mean_bond_length_angstrom": {"mean": 2.56, "standard_error": 0.003, "cells": 6}, "formation_energy_ev_per_atom": {"mean": 0.085, "standard_error": 0.004, "cells": 6}, "reuss_lower_bound_on_youngs_modulus_gpa": null, "neighbours": {"As": {"As": {"number": 1.369, "median_distance_angstrom": 2.486}, "Ge": {"number": 1.284, "median_distance_angstrom": 2.487}, "Te": {"number": 0.41, "median_distance_angstrom": 2.636}}, "Ge": {"As": {"number": 1.484, "median_distance_angstrom": 2.487}, "Ge": {"number": 0.698, "median_distance_angstrom": 2.521}, "Te": {"number": 1.615, "median_distance_angstrom": 2.647}}, "Te": {"As": {"number": 0.489, "median_distance_angstrom": 2.636}, "Ge": {"number": 1.667, "median_distance_angstrom": 2.647}, "Te": {"number": 0.032, "median_distance_angstrom": 2.942}}}, "spectrum": {"note": "Near and below the gap it includes the defect states that so fast a quench leaves. There one cell's transition can dominate, and so coarse a mesh can exaggerate it. Points that those lowest transitions dominate are left out.", "photon_energy_ev": [0.1, 1.1, 1.6, 2.1, 2.6, 3.1, 3.6], "epsilon_2": [0.0, 6.469, 10.214, 12.47, 13.981, 14.928, 14.932]}, "each_cells_hse06_gap_between_levels_at_gamma_ev": [0.831, 0.476, 0.633, 0.619, 0.748, null], "hse06_shift_of_the_spectrum_ev": 0.288, "each_cells_refractive_index": [4.219, null, 4.489, 4.244, 4.628, 4.367], "notes_on_the_results": {"why_null": "Values of refractive_index and each_cells_refractive_index that aren't known to be sound are left out. Values of youngs_modulus_gpa and reuss_lower_bound_on_youngs_modulus_gpa that aren't known to be sound are left out.", "remarks": ["Cell 2 gave no response to a field. As VASP had left it, its gap in r²SCAN is under 0.25 eV on the spectrum's finer mesh, which is too narrow for a finite field, and its response is left out.", "Cell 3 gave no response to a field. As VASP had left it, its gap in r²SCAN is under 0.25 eV on the spectrum's finer mesh, which is too narrow for a finite field, and its response is left out.", "HSE06's highest filled and lowest empty levels at Γ may be a defect's.", "HSE06's shift is how much further apart it puts the six levels on each side of the gap, on average, than r²SCAN does.", "Tauc's line is fitted to the cells' mean r²SCAN spectrum of independent electrons, raised by HSE06's shift, where α is 100,000 to 400,000 cm⁻¹.", "The cells that have a spectrum have a mean density of 5.193 g/cm³."]}, "run_times": ["melt and quench on a learned NEP in LAMMPS, and an anneal on PET-MAD-S 1.6, 6 runs (97 to 103 atoms): 855 to 1,294 s each on 4 vCPUs (AMD EPYC).", "r²SCAN+rVV10 relaxation in our DFT code, 6 runs (97 to 103 atoms): 101 to 264 s each on 8 vCPUs (AMD EPYC, Intel Xeon).", "r²SCAN optical spectrum and HSE06 levels in our DFT code, 6 runs (97 to 103 atoms): 97 to 407 s each on 16 vCPUs (AMD EPYC, Intel Xeon)."]}